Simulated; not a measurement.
{"formula": "CrH2C4PO4", "space_group": "Cmce", "property": "band gap", "method": {"name": "HSE06, without phonons or spin–orbit coupling, but for the values that name the coupling", "program": "dft", "known_error": ""}, "values": {"band_gap_eV": 3.14, "gap_type": "direct", "valence_top_at": "Γ", "conduction_bottom_at": "Γ", "least_direct_gap_eV": 3.14, "band_gap_with_spin_orbit_eV": 3.14}, "structure": {"cell": {"a": 12.115, "b": 11.292, "c": 9.523}, "sites": [["Cr", "8d", 0.1208, 0, 0], ["H", "8f", 0, 0.1713, 0.2271], ["H", "8f", 0, 0.2567, 0.0239], ["C", "16g", 0.1222, 0.0734, 0.8232], ["C", "16g", 0.2323, 0.1, 0.0628], ["P", "8f", 0, 0.1427, 0.0832], ["O", "16g", 0.1267, 0.1162, 0.7139], ["O", "16g", 0.1967, 0.1585, 0.3972]], "relaxed_in": "r²SCAN+rVV10", "starting_structure": "a measured one from the Crystallography Open Database"}, "ground_state": {"method": "r²SCAN+rVV10", "program": "dft", "energy_above_hull_meV_per_atom": 687, "band_gap_eV": 2.23, "magnetic_order": "none"}, "notes_on_the_results": {"notes": ["Spin–orbit coupling doesn't change the gap in r²SCAN on this structure, and so is taken not to change HSE06's.", "The remaining notes are on the crystal's structure and ground state.", "Its volume ends 6% smaller than in the measured structure from which it began. The calculation leaves out thermal and zero-point expansion."]}, "run_times": {"this_property": ["HSE06 single point with band energies (48 atoms, 3×3×3 k-mesh, bands at 5 k-points): 51 s on 32 vCPUs (Intel Xeon).", "r²SCAN single point (48 atoms, 16 k-points): 22 s on 4 vCPUs (Intel Xeon).", "r²SCAN single point (48 atoms, 60 k-points): 16 s on 16 vCPUs (Intel Xeon).", "r²SCAN single point with band energies, 2 runs (48 atoms, 16 k-points): 6 s (bands at 4 k-points) and 13 s (bands at 34 k-points) on 16 vCPUs (AMD EPYC).", "r²SCAN+SOC single point with band energies (48 atoms, 16 k-points, with a search for the band edges over many further k-points): 24 s on 16 vCPUs (AMD EPYC).", "Together these used 44 vCPU-minutes.", "Of these, the runs added for a study of the band edges with spin–orbit coupling (methods run: r²SCAN, r²SCAN+SOC) used 17 vCPU-minutes.", "A calculation may also rest on runs that weren't added for it."]}}